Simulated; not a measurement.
{"formula": "Rb2ThCl6", "space_group": "P2_1/c", "property": "Bader charges", "method": {"name": "r²SCAN+rVV10, with Bader's analysis of the density", "program": "our DFT code", "known_error": "In our tests on over 100 crystals, our DFT code's and VASP's mean charges of an element differed by 0.01 e in the median, and by about 0.3 e at most, in perchlorates, where our DFT code's match a calculation with all the electrons."}, "notes": ["A Bader charge is not an oxidation state: in a salt it's usually smaller, and in an alloy it also counts how the atoms share the space.", "Our own script averages the atoms' charges, and gives any maximum of the density on a bond between two like atoms of a non-metal or metalloid to those atoms.", "The values leave out spin–orbit coupling.", "The remaining notes are on the crystal's structure and ground state.", "The gap of a halide in r²SCAN+rVV10 is typically 25 to 35% too narrow, by our tests."], "caution": "The crystal's structure or ground state is in some doubt; see the notes after the results.", "values": {"mean_charges_e": {"Rb": 0.88, "Th": 2.59, "Cl": -0.72}, "mean_basin_volumes_Å3": {"Rb": 28.1, "Th": 19.8, "Cl": 36.1}}, "structure": {"cell": {"a": 7.135, "b": 8.215, "c": 12.178, "beta": 122.85}, "sites": [["Rb", "4e", 0.2776, 0.0812, 0.7392], ["Th", "2a", 0, 0, 0], ["Cl", "4e", 0.1705, 0.025, 0.2567], ["Cl", "4e", 0.2211, 0.7182, 0.0416], ["Cl", "4e", 0.3521, 0.1718, 0.0387]], "relaxed_in": "r²SCAN+rVV10", "starting_structure": "a calculated one from the Alexandria database"}, "ground_state": {"method": "r²SCAN+rVV10", "program": "our DFT code", "energy_above_hull_meV_per_atom": 54, "magnetic_order": "none"}, "notes_on_the_results": {"notes": ["The basins leave out 2% of the cell, where the density is under 0.001 electrons per bohr³.", "The remaining notes are on the crystal's structure and ground state.", "The crystal's relaxation moved far from the starting structure.", "The crystal lies 54 meV per atom above another structure of this formula, one built by analogy with a form of In₂ThBr₆, in space group C2/c."]}, "run_times": {"this_property": ["Our DFT code, r²SCAN+rVV10 single point with Bader charges (18 atoms, 72 k-points): 21 s on 16 vCPUs (Intel Xeon)."]}}